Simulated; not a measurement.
{"formula": "Rb2MgMnBr6", "space_group": "R-3m", "property": "effective masses", "method": {"name": "r²SCAN+U+rVV10 without spin–orbit coupling or phonons, as the bare bands' conductivity masses, averaged over each edge's carriers at 300 K", "program": "The DFT code and BoltzTraP2 26.3.1", "known_error": "We have no test on magnets, whose masses depend strongly on the functional and the U."}, "notes": ["A carrier's mass is the harmonic mean over directions.", "The distance to the next band is the least at one k-point, among the states within 0.1 eV of the edge.", "The masses are averaged over magnetic domains.", "The moments are held in their order, which a real crystal may have lost at 300 K. Another order, even of nearly the same energy, can halve or double a heavy mass.", "Values are capped at 50 mₑ. A heavier mass is only rough, and the interpolation's noise can make it far too light.", "These masses can depend strongly on the U, and with the same U two codes differed by a quarter in one of our tests. Real carriers in such a crystal may hop as small polarons, which are left out.", "The remaining notes are on the crystal's structure and ground state.", "In our tests on five chlorides and bromides, the gap in r²SCAN with a U was up to 1.5 eV too narrow.", "r²SCAN+U+rVV10 can choose the wrong magnetic order, or give one to a crystal that really has none."], "values": {"electron_mass_mₑ": 0.52, "electron_masses_by_direction_mₑ": {"in the ab plane": 0.39, "along c": 1.6}, "electron_density_of_states_mass_mₑ": 0.54, "effective_density_of_conduction_states_at_300_K_per_cm3": 1e+19, "distance_to_the_next_conduction_band_of_its_spin_eV": 0.17, "hole_mass_mₑ": 2.1, "hole_masses_by_direction_mₑ": {"in the ab plane": 1.4, "along c": "over 50"}, "hole_density_of_states_mass_mₑ": 3.7, "effective_density_of_valence_states_at_300_K_per_cm3": 1.8e+20, "distance_to_the_next_valence_band_of_its_spin_eV": 0.11}, "structure": {"cell": {"a": 7.471, "c": 37.694}, "sites": [["Rb", "6c", 0, 0, 0.1238], ["Rb", "6c", 0, 0, 0.2925], ["Mg", "6c", 0, 0, 0.4147], ["Mn", "3a", 0, 0, 0], ["Mn", "3b", 0, 0, 0.5], ["Br", "18h", 0.1649, 0.8351, 0.4571], ["Br", "18h", 0.1668, 0.8332, 0.0411]], "relaxed_in": "r²SCAN+U+rVV10 (U = 1.7 eV on Mn)", "starting_structure": "a calculated one from the Alexandria database"}, "ground_state": {"method": "r²SCAN+U+rVV10", "program": "dft", "energy_above_hull_meV_per_atom": 14, "magnetic_order": "antiferromagnetic"}, "notes_on_the_results": {"notes": ["Holes: 1.42 mₑ in the ab plane and 100 along c, with a harmonic mean of 2.12. Their density-of-states mass, with all bands and valleys, is 3.68 mₑ. At the edge's own wavevector, the next band of its spin lies 0.22 eV lower. Among the states within 0.1 eV of the edge, that vertical distance falls to about 0.11 eV.", "The magnetic cell is twice as large as the crystal's primitive cell. That folds the bands, so the next band can be the same one, brought from another wavevector."]}, "run_times": {"this_property": ["r²SCAN+U+rVV10 single point with band energies, 9 runs (40 atoms, 32 k-points, spin-polarised): from 59 s (bands at 14 k-points) to 11 min (bands at 160 k-points) on 16 vCPUs (Intel Xeon), summing to 47 min.", "BoltzTraP2, band interpolation and Boltzmann transport (40 atoms, 18 bands, 395 irreducible k-points): 7 s on 4 vCPUs (AMD EPYC).", "Together these used 13 vCPU-hours."]}}